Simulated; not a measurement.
{"formula": "AuSn2Bi", "space_group": "R3m", "property": "relaxed structure and formation energy", "method": {"name": "r²SCAN+rVV10", "program": "our DFT code"}, "notes": ["A learned potential took the relaxation's first steps, and DFT finished it. No distortion of lower symmetry was looked for, except any that an order of spins or orbitals brings, so the crystal may be unstable against one.", "The values with spin–orbit coupling rest on a further run, with no atom moved. All the others leave it out. In our tests on six compounds, our DFT code and VASP differed by 0.01 eV per atom on average in the coupling's effect on the formation energy.", "The hull is built from a list of measured and predicted phases of these elements, in the same method. Most of those were relaxed by a learned potential and then loosely by DFT, which in a few left the potential's cell as it was.", "In our tests the cohesive energies of 22 transition metals missed by 0.4 eV per atom on average, and a compound carries its elements' errors in proportion.", "Without spin–orbit coupling, which lowers free atoms of Tl, Pb, Bi and Po, the cohesive energy is too high.", "The states at the Fermi level are averaged over about 0.1 eV.", "A label such as Sn1 counts that element's sites, in the structure's order.", "The formation energy is relative to fcc Au, grey Sn and rhombohedral Bi.", "Our list of phases has no other structure of this formula, so none was compared."], "values": {"formation_energy_eV_per_atom": 0.023, "energy_above_hull_meV_per_atom": 103, "cohesive_energy_eV_per_atom": 3.3, "band_gap_eV": 0.0, "states_at_fermi_level_per_eV_per_atom": 0.56, "unenhanced_sommerfeld_coefficient_mJ_per_K2_per_mol_of_atoms": 1.32, "density_g_per_cm3": 9.93, "volume_Å3_per_atom": 26.89, "magnetic_order": "none", "formation_energy_with_spin_orbit_eV_per_atom": 0.007, "band_gap_with_spin_orbit_eV": 0.0, "states_at_fermi_level_with_spin_orbit_per_eV_per_atom": 0.51, "dimensions_of_bonding": 3, "is_polar": true, "nearest_neighbours_Å": {"Au–Sn": 2.81, "Sn–Bi": 3.15}, "neighbours": {"Au": "6 Sn (3 at 2.81 and 3 at 2.84 Å) and 1 Bi at 3.36 Å", "Sn1": "3 Au at 2.81 Å and 3 Bi at 3.23 Å", "Sn2": "3 Au at 2.84 Å and 3 Bi at 3.15 Å", "Bi": "6 Sn (3 at 3.15 and 3 at 3.23 Å) and 1 Au at 3.36 Å"}, "shortest_distances_of_other_pairs_Å": {"Sn–Sn": 3.69}, "lowest_mixture_of_other_formulas": [{"formula": "AuSn2", "space_group": "Pbca", "share_of_atoms": 0.75, "formation_energy_eV_per_atom": -0.107, "structure_is_from": "the Materials Project"}, {"formula": "Bi", "share_of_atoms": 0.25}], "energy_above_that_mixture_meV_per_atom": 103}, "structure": {"cell": {"a": 4.28, "c": 20.334}, "sites": [["Au", "3a", 0, 0, 0], ["Sn", "3a", 0, 0, 0.3992], ["Sn", "3a", 0, 0, 0.5976], ["Bi", "3a", 0, 0, 0.8348]], "relaxed_in": "r²SCAN+rVV10", "before_relaxation": {"source": "a calculated one from the Alexandria database", "space_group": "R3m", "cell": {"a": 4.344, "c": 20.614}, "sites": [["Au", "3a", 0, 0, 0], ["Sn", "3a", 0, 0, 0.4006], ["Sn", "3a", 0, 0, 0.598], ["Bi", "3a", 0, 0, 0.8338]]}}, "notes_on_the_results": {"notes": ["No lower state came from starting with parallel or opposed spins."], "on_the_method": {"known_error": "On compounds with a large volume per atom in our tests, it missed measured formation enthalpies by 0.06 eV per atom and volumes by 1.7% on average. Its competing phases and elements may have used any of our builds. Put on one zero, their energies agreed within 0.13 meV per atom in nine of ten, but about one magnetic run in fifty ended in another state."}}, "run_times": {"relaxation_and_ground_state": ["The learned potential PET-MAD, first guess at the structure, which DFT may not use (4 atoms): 15 s on 4 vCPUs (AMD EPYC).", "Our DFT code, r²SCAN+rVV10 single point, 6 runs: from 8 s (4 atoms, 338 k-points, light settings) to 21 s (8 atoms, 169 k-points, spin-polarised, light settings) on 4 vCPUs (Intel Xeon), summing to 80 s.", "Our DFT code, r²SCAN+rVV10 single point, 2 runs (8 atoms, 196 k-points, spin-polarised, light settings): 10 to 13 s each on 16 vCPUs.", "Our DFT code, r²SCAN+rVV10 relaxation (4 atoms, 392 k-points, 7 steps): 34 s on 4 vCPUs (Intel Xeon).", "Our DFT code, r²SCAN+rVV10 relaxation (4 atoms, 2,048 k-points, 7 steps): 26 s on 16 vCPUs (Intel Xeon).", "Our DFT code, r²SCAN+rVV10 single point with band energies (4 atoms, 500 k-points, bands at 213 k-points): 22 s on 4 vCPUs (Intel Xeon).", "Our DFT code, r²SCAN+rVV10 single point with density of states (4 atoms, 1,372 k-points): 43 s on 4 vCPUs (Intel Xeon).", "Our DFT code, r²SCAN+rVV10+SOC single point with density of states (4 atoms, 1,372 k-points): 32 s on 16 vCPUs (Intel Xeon).", "Together these used 35 vCPU-minutes."]}}